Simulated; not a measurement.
{"formula": "Tl2HgUI6", "space_group": "P1", "property": "magnetic ordering temperature, exchange couplings and magnons", "method": {"name": "r²SCAN+U (U = 1 eV on uranium) fit to collinear orders' energies, with a classical Monte Carlo", "program": "The DFT code and UppASD 6.0.2", "known_error": "Our tests had too few crystals with such spins to give its error."}, "notes": ["These values belong to the calculated collinear order, which may well not be the real one, and another order would have others.", "The couplings are from the energies of collinear orders, with the relaxed crystal held. 14 runs were made, in cells of up to 20 atoms. The k-meshes have 12 points.", "The remaining notes are on the crystal's structure and ground state.", "The ground state's moments on uranium are the spins alone, without the orbital moments that spin–orbit coupling brings. The real moments on uranium, and their order, may be quite different, or they may vanish.", "An order of f orbitals can distort a crystal far more here than it really does.", "In our tests on UO₂, CeO₂ and CeF₃, the gap in r²SCAN+U was about 1 to 3 eV too narrow (against the measured gaps in Chen and Kaltsoyannis, J. Phys. Chem. C 126, 11426, 2022; Lukens et al., Chemical Science, 2023; and Itoh et al., Journal of Luminescence, 2009).", "r²SCAN+U can choose the wrong magnetic order, or give one to a crystal that really has none."], "caution": "Some of these results are doubtful; see the notes after them.", "values": {"curie_temperature_K": null}, "structure": {"cell": {"a": 8.037, "b": 8.235, "c": 8.804, "alpha": 70.86, "beta": 79.11, "gamma": 65.58}, "sites": [["Tl", "1a", 0, 0, 0], ["Tl", "1a", 0.3318, 0.577, 0.4301], ["Hg", "1a", 0.9293, 0.9186, 0.4333], ["U", "1a", 0.3499, 0.372, 0.9543], ["I", "1a", 0.0544, 0.5279, 0.1941], ["I", "1a", 0.0648, 0.4012, 0.7562], ["I", "1a", 0.3184, 0.762, 0.7474], ["I", "1a", 0.3865, 0.9781, 0.148], ["I", "1a", 0.631, 0.359, 0.1443], ["I", "1a", 0.6468, 0.2109, 0.7161]], "relaxed_in": "r²SCAN+U (U = 1 eV on uranium)", "starting_structure": "a calculated one from the Alexandria database"}, "ground_state": {"method": "r²SCAN+U", "program": "dft", "energy_above_hull_meV_per_atom": 75, "magnetic_order": "ferromagnetic", "kind_of_order_is_decided_in_this_method": false}, "notes_on_the_results": {"notes": ["The fit is too poor for any of the figures below to be given as a value. Such a misfit comes from couplings of more than two spins, from orbitals that are filled differently in different orders, or from longer couplings than could be fitted.", "They are fitted to E = −Σ J e·e over pairs of unit vectors, so a positive J favours parallel spins. There are 4 couplings, out to 8.8 Å, which take in those of longer bonds. Of the couplings, 3 are too small to tell from none, and taken as none. The fit misses the energies by 0.01 meV per spin, where those energies span 0.04 meV per spin. The spins are U 2.0 μB, by the orders' net moments. Spin–orbit coupling is left out, and the functional describes the f moments of U badly, so what follows may be far from the truth.", "No coupling reaches 0.01 meV, so its spins are as good as free, and there are no values.", "The remaining notes are on the crystal's structure and ground state.", "The crystal's relaxation moved far from the starting structure.", "The crystal's relaxation began in space group R3 with 10 atoms in the primitive cell, and didn't keep that symmetry.", "The magnetic order is undecided, since the lowest states are too close to rank with confidence. The spins lie 8.0 Å or more apart and hardly couple, so they would be paramagnetic at all but the lowest temperatures."]}, "run_times": {"this_property": ["r²SCAN+U single point, 14 runs (20 atoms, 12 k-points, spin-polarised): 56 s to 2.2 min each on 16 vCPUs (Intel Xeon), summing to 24 min."]}}